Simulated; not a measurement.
{"property": "binding energies and charge levels of a defect pair", "host": "rutile SnO₂", "formula": "SnO2", "space_group": "P4_2/mnm", "defect": "N on a site of O next to Zn on a site of Sn", "symbol": "N_O–Zn_Sn", "method": "The defects' values and the gaps are calculated by DFT, and not measured. The main ones are the hybrid HSE06's, with PBE0's and r²SCAN's beside them where those were obtained. The program is the DFT code, a plane-wave PAW code, at 420 eV, with one mean-value k-point in each supercell. In every functional the cell is held at r²SCAN's lattice, and the host's sites and the distances between them are r²SCAN's. At each charge r²SCAN relaxed many starts in the small cell (sites, bonds made or broken, spins and random moves), and the best of those in the main cell. HSE06 then relaxed the best few at the charges that might be stable, with further starts where a carrier might settle on one atom. PBE0, whose gap is wider, relaxed HSE06's lowest states again. Charged cells have Kumagai and Oba's correction (Phys. Rev. B 89, 195205), by our own code, with the static permittivity. Band edges are the perfect crystal's in the same functional, a hybrid's from a coarse mesh plus r²SCAN's change to a fine one, and they aren't shifted to the measured gap. As a check of the size, r²SCAN's lowest structures were relaxed again in the large cell. There is no spin–orbit coupling, dispersion term or vibrational energy. Each run's spin is collinear and fixed. Open shells with no net spin were tried only on dangling bonds in a covalent crystal, or where some moments had turned over by themselves. Holes on separate anions were mostly tried only with parallel spins, so their net spin is undecided.", "known_error": "Against 60 measured levels of pairs, most of them in Si and none a deep one in an oxide, this method's HSE06 missed by 0.09 eV on average and by at most 0.42, so close levels or spins may be in the wrong order, and 14 of the 60 came out metastable or at or beyond a band's edge. Against 18 measured binding energies HSE06 missed by 0.21 eV on average and by at most 0.74, nearly always binding too strongly. Other functionals' values weren't checked against measurements. Levels in wide-gap oxides and nitrides are probably less sure, since they move with the share of exact exchange. The large cell moved about 95% of r²SCAN's levels and bindings by 0.09 eV or less, though it tends to move a layered host's further. Searching 61 defects again, with three times the random moves, found a lower state in HSE06 for 5 of them, by 0.2 to 0.5 eV, and at 7 of 183 stable charges.", "definitions": "The two parts are nearest neighbours of their kinds of site, and an interstitial lies beside its partner or on an atom beside it. A binding energy is the separate parts' energy less the pair's, so it's positive where they attract. At a fixed charge the parts share it in the cheapest way that their counted states allow, which may leave a hole (h⁺) or an electron (e⁻) to the crystal. At a given Fermi level each has its own stable charge, and electrons come and go at that level. A neutral defect is the lowest of its neutral state and its charged ones with their carriers given to the crystal, at the band's edge or self-trapped. Each charge has the lowest sites, shape and spin that were found for it, so a level may join states on unlike sites. Levels are thermodynamic. Stable charges, structures and unlabelled values are HSE06's. A level at or just beyond an edge is of a localised state, and may lie inside the real gap, above all where HSE06's is too narrow. Another functional's values are for the same charges, from its own valence band, and may lie outside its own gap. They're left out where no such state was obtained in it, or its lowest isn't counted. A state isn't counted if a carrier has over 30% of its weight spread on the far half of the atoms, so shallow, hydrogen-like levels are missing, and such a donor or acceptor shows as charged across the gap. Nor is one in which the host breaks down at an extreme charge, by joining its anions with more holes than the parts bring or by further atoms leaving their sites, though most that have a milder charge's shape do count, as do most pairs with v_O at +2. Such states weren't searched in full. A state's energy is its cell's less the perfect cell's, with its electrons exchanged at the valence band's top and no reservoir for its atoms. Its nearest atoms are in Å from its middle. An atom's moment is the spin in its share of the cell, which can be a neighbour's dangling bond's. A small v is a vacancy.", "notes_with_values_in_HSE06_unless_they_name_another_method": ["Some of these results are doubtful; see the notes after them."], "band_gap_eV": {"HSE06": 2.84, "PBE0": 3.55, "r2SCAN": 1.77}, "binding_energies": {"at_fixed_charge": [{"reaction": "N_O(+4) + Zn_Sn(+1) → N_O–Zn_Sn(+5)", "doubt": "Undecided, since in HSE06 it would move by -1.0 eV with the rearranged states that aren't counted.", "binding_eV": {"HSE06": 4.93, "PBE0": 4.91, "r2SCAN": 4.06, "r2SCAN_in_the_large_cell": 4.07}}, {"reaction": "N_O(+4) + Zn_Sn(-1) → N_O–Zn_Sn(+3)", "doubt": "Undecided, since in HSE06 it would move by -0.7 eV with the rearranged states that aren't counted.", "binding_eV": {"HSE06": 6.22, "PBE0": 6.22, "r2SCAN": 5.88, "r2SCAN_in_the_large_cell": 5.88}}, {"reaction": "N_O(+2) + Zn_Sn(0) → N_O–Zn_Sn(+2)", "doubt": "Undecided, since in HSE06 it would move by -0.8 eV with the rearranged states that aren't counted.", "binding_eV": {"HSE06": 5.33, "PBE0": 5.33, "r2SCAN": 4.79, "r2SCAN_in_the_large_cell": 4.74}}, {"reaction": "N_O(0) + Zn_Sn(0) → N_O–Zn_Sn(0)", "binding_eV": {"HSE06": 2.25, "PBE0": 2.24, "r2SCAN": 1.66, "r2SCAN_in_the_large_cell": 1.7}}, {"reaction": "N_O(0) + Zn_Sn(-2) → N_O–Zn_Sn(-2)", "binding_eV": {"HSE06": -0.01, "PBE0": 0.0, "r2SCAN": 0.02, "r2SCAN_in_the_large_cell": 0.02}}], "by_fermi_level_in_HSE06": [{"fermi_level": "the valence band's top", "reaction": "N_O(+5) + Zn_Sn(+2) + 2 e⁻ → N_O–Zn_Sn(+5)", "doubt": "Undecided, since in HSE06 it would move by -2.8 eV with the rearranged states that aren't counted.", "binding_eV": {"HSE06": 4.6}}, {"fermi_level": "mid-gap", "reaction": "N_O(0) + Zn_Sn(-2) → N_O–Zn_Sn(+3) + 5 e⁻", "binding_eV": {"HSE06": 3.44}}, {"fermi_level": "the conduction band's bottom", "reaction": "N_O(-1) + Zn_Sn(-2) → N_O–Zn_Sn(-2) + e⁻", "binding_eV": {"HSE06": -0.36}}], "between_neutral_defects_in_HSE06": {"binding_eV": {"HSE06": 2.25}, "with_their_carriers_in_the_crystal": []}}, "stable_charges_in_HSE06": [5, 3, 2, 0, -2], "charge_transition_levels": [{"transition": "(+5/+3)", "above_valence_band_eV": {"HSE06": 0.09, "PBE0": 0.48, "r2SCAN": -0.91, "r2SCAN_in_the_large_cell": -0.9}, "below_conduction_band_in_HSE06_eV": 2.75}, {"transition": "(+3/+2)", "above_valence_band_eV": {"HSE06": 1.67, "PBE0": 2.05, "r2SCAN": 0.7, "r2SCAN_in_the_large_cell": 0.69}, "below_conduction_band_in_HSE06_eV": 1.17}, {"transition": "(+2/0)", "above_valence_band_eV": {"HSE06": 2.21, "PBE0": 2.6, "r2SCAN": 1.25, "r2SCAN_in_the_large_cell": 1.22}, "below_conduction_band_in_HSE06_eV": 0.63}, {"transition": "(0/-2)", "above_valence_band_eV": {"HSE06": 2.24, "PBE0": 2.62, "r2SCAN": 1.25, "r2SCAN_in_the_large_cell": 1.27}, "below_conduction_band_in_HSE06_eV": 0.6}], "levels_of_metastable_charges_between": [{"transition": "(+5/+4)", "above_valence_band_eV": {"HSE06": 1.36}, "below_conduction_band_in_HSE06_eV": 1.48}, {"transition": "(+2/+1)", "above_valence_band_eV": {"HSE06": 2.56, "r2SCAN": 1.54}, "below_conduction_band_in_HSE06_eV": 0.28}, {"transition": "(+1/0)", "above_valence_band_eV": {"HSE06": 1.85, "r2SCAN": 0.95}, "below_conduction_band_in_HSE06_eV": 0.99}, {"transition": "(0/-1)", "above_valence_band_eV": {"HSE06": 2.38, "r2SCAN": 1.15}, "below_conduction_band_in_HSE06_eV": 0.46}, {"transition": "(-1/-2)", "above_valence_band_eV": {"HSE06": 2.09, "r2SCAN": 1.34}, "below_conduction_band_in_HSE06_eV": 0.75}], "parts_alone": {"N_O": {"stable_charges_in_HSE06": [5, 4, 0, -1], "charge_transition_levels": [{"transition": "(+5/+4)", "above_valence_band_eV": {"HSE06": 0.32, "PBE0": 0.7, "r2SCAN": -0.57, "r2SCAN_in_the_large_cell": -0.71}, "below_conduction_band_in_HSE06_eV": 2.53}, {"transition": "(+4/0)", "above_valence_band_eV": {"HSE06": 0.78, "PBE0": 1.16, "r2SCAN": -0.21, "r2SCAN_in_the_large_cell": -0.22}, "below_conduction_band_in_HSE06_eV": 2.07}, {"transition": "(0/-1)", "above_valence_band_eV": {"HSE06": 2.48, "PBE0": 2.88, "r2SCAN": 1.65, "r2SCAN_in_the_large_cell": 1.64}, "below_conduction_band_in_HSE06_eV": 0.36}], "levels_of_metastable_charges_between": [{"transition": "(+4/+3)", "above_valence_band_eV": {"HSE06": 1.03, "PBE0": 1.41, "r2SCAN": -0.06, "r2SCAN_in_the_large_cell": -0.11}, "below_conduction_band_in_HSE06_eV": 1.81}, {"transition": "(+3/+2)", "above_valence_band_eV": {"HSE06": 0.74, "PBE0": 1.13, "r2SCAN": -0.14, "r2SCAN_in_the_large_cell": -0.16}, "below_conduction_band_in_HSE06_eV": 2.1}, {"transition": "(+2/+1)", "above_valence_band_eV": {"HSE06": 1.02, "PBE0": 1.4, "r2SCAN": -0.22}, "below_conduction_band_in_HSE06_eV": 1.82}, {"transition": "(+1/0)", "above_valence_band_eV": {"HSE06": 0.32, "PBE0": 0.7, "r2SCAN": -0.42}, "below_conduction_band_in_HSE06_eV": 2.53}]}, "Zn_Sn": {"stable_charges_in_HSE06": [2, 1, 0, -1, -2], "charge_transition_levels": [{"transition": "(+2/+1)", "above_valence_band_eV": {"HSE06": 0.02, "PBE0": 0.4}, "below_conduction_band_in_HSE06_eV": 2.83}, {"transition": "(+1/0)", "above_valence_band_eV": {"HSE06": 0.49, "PBE0": 0.88, "r2SCAN": -0.19, "r2SCAN_in_the_large_cell": -0.17}, "below_conduction_band_in_HSE06_eV": 2.35}, {"transition": "(0/-1)", "above_valence_band_eV": {"HSE06": 0.98, "PBE0": 1.38, "r2SCAN": 0.19, "r2SCAN_in_the_large_cell": 0.17}, "below_conduction_band_in_HSE06_eV": 1.86}, {"transition": "(-1/-2)", "above_valence_band_eV": {"HSE06": 1.23, "PBE0": 1.62, "r2SCAN": 0.67, "r2SCAN_in_the_large_cell": 0.68}, "below_conduction_band_in_HSE06_eV": 1.61}]}}, "states": [{"method": "HSE06", "charge": 6, "stable_for_fermi_levels_eV": null, "net_spin_μB": 1, "structure": "One N lies between the sites, with 3 O at 1.24 to 1.25 Å. One Zn lies between the sites, with 4 O at 1.84 to 2.00 Å. A 3-fold site of O is empty, 3.09 Å from the N and 4.68 Å from the Zn. A 6-fold site of Sn is empty, 1.21 Å from the N and 1.64 Å from the Zn. The two empty sites are 3.61 Å apart. Those two atoms are 2.85 Å apart. Its largest moments, in μB, are 0.30 on O, 0.27 on O and 0.11 on O.", "energy_eV": {"HSE06": 2893.751}, "of_which_Kumagai_Oba_correction_eV": 4.42}, {"method": "HSE06", "charge": 5, "stable_for_fermi_levels_eV": [0.0, 0.09], "net_spin_μB": 0, "structure": "One N lies between the sites, with 3 O at 1.22 to 1.26 Å. One Zn lies between the sites, with 4 O at 1.82 to 2.22 Å. A 3-fold site of O is empty, 2.68 Å from the N and 2.48 Å from the Zn. A 6-fold site of Sn is empty, 1.08 Å from the N and 2.02 Å from the Zn. The two empty sites are 2.07 Å apart. Those two atoms are 3.09 Å apart.", "energy_eV": {"HSE06": 2891.953}, "of_which_Kumagai_Oba_correction_eV": 2.991, "nearest_atoms": ["N 0.25 -1.53 -0.23", "Zn 0.19 1.51 -0.78", "O 0.85 -1.48 -1.29", "O 0.84 -1.33 0.85", "O -0.99 -1.76 -0.22", "O 1.88 1.02 -0.31", "O -0.85 0.52 -1.99", "O -1.21 2.75 -0.26", "O 1.06 3.27 -1.83", "Sn 0.27 -0.52 3.09", "Sn -2.40 2.09 1.30", "O 1.75 -3.79 -0.28", "O 1.59 0.93 2.78", "O -1.21 2.75 2.83", "O -2.97 0.91 2.84", "O -1.17 -1.87 2.83", "Sn -2.37 1.92 -1.97", "Sn 2.78 2.01 -1.89"], "next_state_found": {"method": "HSE06", "higher_by_eV": {"HSE06": 0.07}, "net_spin_μB": 0, "structure": "One O lies between the sites, with 1 N at 1.19 Å and 4 O at 2.17 to 2.76 Å. One Zn lies between the sites, with 4 O at 1.83 to 2.27 Å. One N lies between the sites, with 3 O at 1.19 to 1.27 Å. A 3-fold site of O is empty, 1.70 Å from the O, 3.24 Å from the Zn and 2.57 Å from the N. A 6-fold site of Sn is empty, 1.18 Å from the O, 1.97 Å from the Zn and 1.01 Å from the N. A 3-fold site of O is empty, 1.40 Å from the O, 3.67 Å from the Zn and 1.86 Å from the N. Of the host's other atoms, these have drawn apart: Sn–O from 2.06 to 2.96 Å."}}, {"method": "HSE06", "charge": 4, "stable_for_fermi_levels_eV": null, "net_spin_μB": 1, "structure": "One N lies between the sites, with 3 O at 1.22 to 1.26 Å. One Zn lies between the sites, with 4 O at 1.81 to 2.33 Å. A 3-fold site of O is empty, 2.86 Å from the N and 2.35 Å from the Zn. A 6-fold site of Sn is empty, 1.19 Å from the N and 1.91 Å from the Zn. The two empty sites are 2.07 Å apart. Those two atoms are 3.08 Å apart. Its largest moments, in μB, are 0.41 on Sn.", "energy_eV": {"HSE06": 2893.314}, "of_which_Kumagai_Oba_correction_eV": 1.883}, {"method": "HSE06", "charge": 3, "stable_for_fermi_levels_eV": [0.09, 1.67], "net_spin_μB": 0, "structure": "One Zn lies between the sites, with 4 O at 1.85 to 2.11 Å. One N lies between the sites, with 2 O at 1.25 Å. A 3-fold site of O is empty, 3.05 Å from the Zn and 1.98 Å from the N. A 6-fold site of Sn is empty, 1.43 Å from the Zn and 1.29 Å from the N. The two empty sites are 2.07 Å apart. Those two atoms are 2.72 Å apart.", "energy_eV": {"HSE06": 2892.141}, "of_which_Kumagai_Oba_correction_eV": 0.965, "nearest_atoms": ["Zn 0.41 -1.62 -0.36", "N 0.11 1.08 -0.52", "O -0.39 0.97 -1.66", "O 1.34 1.26 -0.50", "O -1.44 -1.66 -0.35", "O 1.21 -1.11 1.31", "O 1.23 -1.17 -2.03", "O 1.59 -3.36 -0.35", "Sn 0.36 -0.37 2.94", "Sn -2.37 2.37 1.23", "O -1.31 3.17 -0.34", "O -1.23 3.03 2.77", "O -3.03 1.22 2.77", "O 1.58 1.28 2.78", "O -3.03 1.24 -0.34", "O -1.25 -1.62 2.79"], "next_state_found": {"method": "HSE06", "higher_by_eV": {"HSE06": 0.17}, "net_spin_μB": 0, "structure": "One O lies between the sites, with 1 N at 1.21 Å, 3 O at 2.11 to 2.70 Å and 1 Sn at 2.50 Å. One N lies between the sites, with 2 O at 1.21 to 1.27 Å and 1 Sn at 2.39 Å. One Zn lies between the sites, with 4 O at 1.85 to 2.14 Å. A 3-fold site of O is empty, 1.85 Å from the O, 2.78 Å from the N and 3.03 Å from the Zn. A 6-fold site of Sn is empty, 1.59 Å from the O, 1.68 Å from the N and 1.40 Å from the Zn. A 3-fold site of O is empty, 1.10 Å from the O, 1.16 Å from the N and 3.10 Å from the Zn."}}, {"method": "HSE06", "charge": 2, "stable_for_fermi_levels_eV": [1.67, 2.21], "net_spin_μB": 1, "structure": "One Zn lies between the sites, with 3 O at 1.86 to 1.91 Å and 1 N at 2.17 Å. One N lies between the sites, with 2 O at 1.34 to 1.35 Å and 1 Zn at 2.17 Å. A 3-fold site of O is empty, 2.77 Å from the Zn and 2.02 Å from the N. A 6-fold site of Sn is empty, 1.08 Å from the Zn and 1.10 Å from the N. The two empty sites are 2.07 Å apart. Those two atoms are 2.17 Å apart. Its largest moments, in μB, are 0.61 on N and 0.18 on O.", "energy_eV": {"HSE06": 2893.808}, "of_which_Kumagai_Oba_correction_eV": 0.359, "nearest_atoms": ["Zn 0.39 -1.30 -0.33", "N 0.14 0.84 -0.57", "O 1.39 1.31 -0.51", "O -0.41 0.99 -1.80", "O -1.42 -1.74 -0.34", "O 1.21 -1.17 1.38", "O 1.21 -1.23 -2.04", "Sn -2.36 2.32 1.24", "Sn 0.35 -0.41 2.98", "O 1.59 -3.43 -0.33", "O -1.31 3.14 -0.31", "O -1.23 2.99 2.78", "O -3.03 1.17 2.78", "O 1.56 1.24 2.80", "O -3.01 1.19 -0.32", "O -1.25 -1.65 2.81"], "next_state_found": {"method": "HSE06", "higher_by_eV": {"HSE06": 0.47}, "net_spin_μB": 1, "structure": "One N lies between the sites, with 2 O at 1.29 to 1.36 Å and 1 Sn at 2.21 Å. One Zn lies 0.94 Å from a 6-fold site of Sn, with 4 O at 1.87 to 2.27 Å. A 3-fold site of O is empty, 2.89 Å from the N and 2.67 Å from the Zn. Those two atoms are 2.67 Å apart. Of the host's other atoms, these have drawn apart: O–Sn from 2.07 to 3.06 Å. Its largest moments, in μB, are 0.61 on N and 0.25 on O."}}, {"method": "HSE06", "charge": 1, "stable_for_fermi_levels_eV": null, "net_spin_μB": 2, "structure": "One O lies between the sites, with 1 N at 1.23 Å, 1 Zn at 2.24 Å, 3 Sn at 2.49 to 3.20 Å and 5 O at 2.63 to 2.81 Å. One N lies 0.51 Å from a 3-fold site of O, with 1 O at 1.23 Å and 2 Sn at 2.33 to 2.34 Å. One Zn lies 0.61 Å from a 6-fold site of Sn, with 5 O at 1.88 to 2.33 Å. A 3-fold site of O is empty, 1.27 Å from the O, 2.49 Å from the N and 2.49 Å from the Zn. Its largest moments, in μB, are 1.09 on N and 0.63 on O.", "energy_eV": {"HSE06": 2896.372}, "of_which_Kumagai_Oba_correction_eV": 0.028}, {"method": "HSE06", "charge": 0, "stable_for_fermi_levels_eV": [2.21, 2.24], "net_spin_μB": 1, "structure": "One O lies between the sites, with 1 N at 1.33 Å, 1 Zn at 2.15 Å, 2 Sn at 2.28 to 2.91 Å and 5 O at 2.59 to 2.84 Å. One N lies 0.48 Å from a 3-fold site of O, with 1 O at 1.33 Å and 2 Sn at 2.16 to 2.17 Å. One Zn lies 0.42 Å from a 6-fold site of Sn, with 5 O at 1.92 to 2.22 Å and 1 N at 2.46 Å. A 3-fold site of O is empty, 1.29 Å from the O, 2.60 Å from the N and 2.34 Å from the Zn. Its largest moments, in μB, are 0.68 on N and 0.25 on O.", "energy_eV": {"HSE06": 2898.222}, "of_which_Kumagai_Oba_correction_eV": 0, "nearest_atoms": ["O -0.56 0.10 0.22", "N -0.29 -0.91 1.04", "Zn 1.35 -0.31 -0.68", "O 2.44 -1.89 -0.56", "O 1.86 0.68 -2.26", "O 1.95 0.59 1.05", "Sn -1.43 1.99 1.14", "Sn 1.03 -0.27 2.63", "Sn -1.50 -2.71 0.99", "O 0.03 -1.24 -2.21", "Sn -1.54 2.12 -2.32", "O -2.22 2.80 -0.56", "O -2.96 0.61 1.06", "O -0.47 1.19 2.73", "O -2.40 -1.82 2.64", "O -2.45 -1.84 -0.61", "O 0.05 3.41 1.01", "O 0.03 3.43 -2.16", "O -2.84 0.57 -2.16"], "next_state_found": {"method": "HSE06", "higher_by_eV": {"HSE06": 0.36}, "net_spin_μB": 1, "structure": "One N lies between the sites, with 1 O at 1.38 Å, 1 Zn at 2.01 Å and 1 Sn at 2.20 Å. One Zn lies 0.38 Å from a 6-fold site of Sn, with 4 O at 1.93 to 2.19 Å and 1 N at 2.01 Å. A 3-fold site of O is empty, 1.21 Å from the N and 2.31 Å from the Zn. Those two atoms are 2.01 Å apart. Its largest moments, in μB, are 0.79 on N and 0.10 on O."}}, {"method": "HSE06", "charge": -1, "stable_for_fermi_levels_eV": null, "net_spin_μB": 2, "structure": "One N lies on a 3-fold site of O, with 2 Sn at 2.12 to 2.14 Å, 1 Zn at 2.45 Å and 1 O at 2.75 Å. One Zn lies on a 6-fold site of Sn, with 5 O at 1.98 to 2.15 Å and 1 N at 2.45 Å. Those two atoms are 2.45 Å apart. Its largest moments, in μB, are 1.74 on N.", "energy_eV": {"HSE06": 2900.601}, "of_which_Kumagai_Oba_correction_eV": 0.265}, {"method": "HSE06", "charge": -2, "stable_for_fermi_levels_eV": [2.24, 2.84], "net_spin_μB": 1, "structure": "One N lies on a 3-fold site of O, with 1 Zn at 2.06 Å, 2 Sn at 2.08 Å and 1 O at 2.70 Å. One Zn lies on a 6-fold site of Sn, with 1 N at 2.06 Å and 5 O at 2.06 to 2.14 Å. Those two atoms are 2.06 Å apart. Its largest moments, in μB, are 0.94 on N.", "energy_eV": {"HSE06": 2902.694}, "of_which_Kumagai_Oba_correction_eV": 0.847, "nearest_atoms": ["N 0.73 0.73 0.00", "Zn -0.73 -0.73 0.00", "O -2.19 -2.18 0.00", "Sn 1.67 1.67 -1.60", "Sn 1.67 1.67 1.60", "O -1.66 0.23 -1.66", "O 0.23 -1.66 -1.66", "O -1.66 0.24 1.67", "O 0.23 -1.66 1.67", "O 2.64 2.63 0.00"], "next_state_found": {"method": "HSE06", "higher_by_eV": {"HSE06": 0.05}, "net_spin_μB": 1, "structure": "One N lies on a 3-fold site of O, with 2 Sn at 2.06 to 2.08 Å and 1 Zn at 2.07 Å. One Zn lies on a 6-fold site of Sn, with 1 N at 2.07 Å and 5 O at 2.10 to 2.15 Å. Those two atoms are 2.07 Å apart. Its largest moments, in μB, are 0.94 on N."}}], "search": {"charges_tried": [-5, -4, -3, -2, -1, 0, 1, 2, 3, 4, 5, 6, 7], "r2SCAN_relaxations_in_the_small_cell": 757, "r2SCAN_relaxations_in_the_main_cell": 65, "HSE06_relaxations": 41}, "host_crystal": {"lattice": "relaxed in r²SCAN", "primitive_cell_Å": ["0.0000 0.0000 3.2003", "4.7600 0.0000 0.0000", "0.0000 4.7600 0.0000"], "atoms_Å": ["Sn 0.0000 0.0000 0.0000", "Sn 2.3800 2.3800 1.6002", "O 1.4560 1.4560 0.0000", "O 3.3040 3.3040 0.0000", "O 0.9240 3.8361 1.6002", "O 3.8361 0.9240 1.6002"], "static_permittivity_in_r2SCAN_xx_yy_zz": [11.9, 11.9, 9.6], "supercells": {"small": {"atoms": 72, "nearest_image_Å": 9.6}, "main": {"atoms": 120, "nearest_image_Å": 12.4, "matrix": [[-2, 2, -1], [2, -1, -2], [-2, -2, 1]], "k_point": [0.188, -0.23, 0.25]}, "large": {"atoms": 288, "nearest_image_Å": 16.5}}}, "notes_on_the_results": {"notes_with_values_in_HSE06_unless_they_name_another_method": ["N_O–Zn_Sn(+5) has a charge correction of 3.0 eV, so its energy is less sure.", "N_O–Zn_Sn(+5) fits a point charge poorly, so its correction may be off by 0.3 eV, by a rough estimate.", "N_O(+5) is metastable: in r²SCAN the same atoms are 0.75 eV lower as another defect, which isn't counted and wasn't itself searched. There: One Sn lies between the sites, with 4 O at 1.92 to 2.03 Å and 1 N at 2.33 Å. One N lies 0.76 Å from a 6-fold site of Sn, with 2 O at 1.25 Å and 1 Sn at 2.33 Å. A 3-fold site of O is empty, 3.31 Å from the Sn and 2.03 Å from the N. Those two atoms are 2.33 Å apart.", "N_O(+5) has a charge correction of 3.8 eV, so its energy is less sure.", "N_O(+5) fits a point charge poorly, so its correction may be off by 0.2 eV, by a rough estimate.", "N_O(+4) fits a point charge poorly, so its correction may be off by 0.2 eV, by a rough estimate.", "N_O(+4) has a state in which atoms of the host have joined or left their sites, which isn't counted, whether the host or a guest holds the further holes. It would lie under the less positive charges for a Fermi level below 0.94 eV. The state that is given lies 0.65 eV above it.", "N_O(+5) has a state in which atoms of the host have joined or left their sites, which isn't counted, whether the host or a guest holds the further holes. It would lie under the less positive charges for a Fermi level below 0.92 eV. The state that is given lies 1.19 eV above it.", "Zn_Sn(+2) has a state in which atoms of the host have joined or left their sites to take the further holes, which isn't counted. It would lie under the less positive charges for a Fermi level below 1.04 eV. The state that is given lies 1.64 eV above it."]}, "run_times": ["search of many r²SCAN relaxations, four at a time, in the small cell, 16 runs (72 atoms): 403 to 2,229 s each on 16 vCPUs (AMD EPYC).", "r²SCAN relaxation, in the main cell, 73 runs: 39 to 266 s each on 8 vCPUs (AMD EPYC, Intel Xeon).", "HSE06 band edges, in the primitive cell (6 atoms): 9 s on 32 vCPUs (AMD EPYC).", "r²SCAN band edges, in the primitive cell, 2 runs (6 atoms): 8 s each on 32 vCPUs (AMD EPYC).", "HSE06 relaxation, in the main cell, 42 runs: 6 to 18 s each on one H100.", "r²SCAN relaxation, in the large cell, 6 runs: 4 to 10 s each on one H100.", "PBE0 relaxation, in the main cell, 6 runs: 5 to 7 s each on one H100.", "PBE0 band edges, in the primitive cell (6 atoms): 8 s on 32 vCPUs (AMD EPYC)."]}